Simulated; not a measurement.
{"formula": "BaNdFe2O5", "space_group": "P4/mmm", "property": "effective masses", "method": {"name": "r²SCAN+U without spin–orbit coupling or phonons, as the bare bands' conductivity masses, averaged over each edge's carriers at 300 K", "program": "Our DFT code and BoltzTraP2 26.3.1"}, "notes": ["A carrier's mass is the harmonic mean over directions.", "The distance to the next band is the least at one k-point, among the states within 0.1 eV of the edge.", "Real 4f levels, which are left out, can lie within the gap, and then take the place of a band edge.", "The moments are held in their order, which a real crystal may have lost at 300 K. Another order, even of nearly the same energy, can halve or double a heavy mass.", "These masses can depend strongly on the U, and with the same U two codes differed by a quarter in one of our tests. Real carriers in such a crystal may hop as small polarons, which are left out.", "The remaining notes are on the crystal's structure and ground state.", "A real form can lie above another if it is made at high pressure or temperature. DFT can also misrank two forms, as r²SCAN puts rutile above anatase, and hcp Co above bcc.", "Nd is calculated as trivalent, with its 4f electrons held in the core, so their moment and levels are left out. Its PAW file is pslibrary's, regenerated with an added f projector that was set by agreement with VASP.", "In our tests on oxides, the gap in r²SCAN with a U missed measured ones by 0.5 eV on average, and was about as often too wide as too narrow.", "r²SCAN+U can choose the wrong magnetic order, or give one to a crystal that really has none."], "caution": "Some of these results are doubtful; see the notes after them.", "structure": {"cell": {"a": 3.974, "c": 7.585}, "sites": [["Ba", "1a", 0, 0, 0], ["Nd", "1b", 0, 0, 0.5], ["Fe", "2h", 0.5, 0.5, 0.2646], ["O", "1c", 0.5, 0.5, 0], ["O", "4i", 0, 0.5, 0.3014]], "relaxed_in": "r²SCAN+U (U = 2.5 eV on Fe)", "starting_structure": "a measured one from the Crystallography Open Database"}, "values": {"electron_mass_mₑ": 7.7, "electron_masses_by_direction_mₑ": {"in the ab plane": 8.3, "along c": 6.7}, "electron_density_of_states_mass_mₑ": 8.2, "effective_density_of_conduction_states_at_300_K_per_cm3": 5.9e+20, "distance_to_the_next_conduction_band_of_its_spin_eV": 0.47, "hole_mass_mₑ": 1.8, "hole_masses_by_direction_mₑ": {"in the ab plane": 2.9, "along c": 0.98}, "hole_density_of_states_mass_mₑ": 7.5, "effective_density_of_valence_states_at_300_K_per_cm3": 5.2e+20, "distance_to_the_next_valence_band_of_its_spin_eV": 1.56}, "ground_state": {"method": "r²SCAN+U", "program": "our DFT code", "energy_above_hull_meV_per_atom": 18, "magnetic_order_without_4f_moments": "antiferromagnetic"}, "notes_on_the_results": {"notes": ["The magnetic cell is twice as large as the crystal's primitive cell. That folds the bands, so the next band can be the same one, brought from another wavevector.", "The remaining notes are on the crystal's structure and ground state.", "Another structure of this formula, one from the Materials Project in space group Pmma, lies 7 meV per atom below the crystal.", "The lowest calculated mixture of competing phases rests on the fitted energy of Fe, with which that metal's compounds are usually off by 0.1 eV for each of its atoms, and seldom by over 0.3. Alloys and other metal-rich compounds of Fe are left out in r²SCAN+U, and one of them might lower the mixture."], "on_the_method": {"known_error": "We have no test on magnets or on bands as narrow as its electrons', whose masses depend strongly on the functional and the U, and whose real carriers often hop as small polarons."}}, "run_times": {"this_property": ["Our DFT code, r²SCAN+U single point with band energies, 6 runs (18 atoms, 400 k-points, spin-polarised): from 15 s (bands at 1 k-point) to 79 s (bands at 320 k-points) on 16 vCPUs (AMD EPYC), summing to 4.7 min.", "BoltzTraP2, band interpolation and Boltzmann transport (18 atoms, 4 bands, 433 irreducible k-points): 4 s on 4 vCPUs (Intel Xeon).", "Together these used 76 vCPU-minutes."]}}